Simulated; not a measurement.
{"formula": "Pd3Si", "space_group": "I-4", "property": "orbital make-up of the electronic states", "method": {"name": "r²SCAN, with Löwdin's projections of the states", "program": "our DFT code", "known_error": "In our tests on 61 crystals, our DFT code and VASP agreed within 0.05 eV on a centre and 1 point on a share nine times in ten, but another choice of orbitals often changes a share by 10 to 60% of itself, and typically moves a centre by 0.1 eV, or by 0.3 for an early metal's d and 0.7 for a metal's p."}, "notes": ["Our DFT code projects the states on free atoms' orbitals, made orthogonal by Löwdin's method, and our own script averages over energy, so counts and shares are approximate.", "A shell's centre is the mean energy of the middle 80% of its filled states, over all its element's atoms, and its marks are the means around their 10% and 90% points. Its count includes its share of the bonds, so a formally empty shell has one too.", "Energies are from the Fermi level, and states are counted down to −12 eV, or −17 for Si 3p. A shell may have gaps between its marks, so its centre is a mean and needn't be a level. Weight in a distant band can pull a mark far out, and the centre too.", "Densities of states are of both spins, and are converged to about 5%, except beside narrow peaks and in dips. Those at the Fermi level are averaged over about 0.1 eV, so beside a steep edge they take in its tail.", "The rest of the states lies in shells that aren't named, such as most elements' outer s, or in no orbital, as between the atoms. Most metals' empty p shells aren't projected on, so their neighbours' counts and shares take in part of that weight."], "caution": "The crystal's structure or ground state is in some doubt; see the notes after the results.", "structure": {"cell": {"a": 9.803, "c": 4.764}, "sites": [["Pd", "8g", 0.0284, 0.1353, 0.2283], ["Pd", "8g", 0.0799, 0.6104, 0.0028], ["Pd", "8g", 0.1752, 0.7216, 0.502], ["Si", "8g", 0.0411, 0.2145, 0.7334]], "relaxed_in": "r²SCAN", "starting_structure": "a calculated one from the Alexandria database"}, "values": {"filled_shells": {"Pd 4d": {"electrons_per_atom": 9.3, "centre_eV": -3.19, "lower_mark_eV": -5.4, "upper_mark_eV": -1.2}, "Si 3p": {"electrons_per_atom": 2.7, "centre_eV": -4.64, "lower_mark_eV": -6.4, "upper_mark_eV": -1.0}}, "states_at_the_fermi_level_per_eV_per_atom": 0.41, "mean_states_per_eV_per_atom_in_ranges_from_the_fermi_level": {"−1.5 to 0 eV": 0.82, "−0.3 to 0 eV": 0.42, "0 to 0.3 eV": 0.36, "0 to 1.5 eV": 0.29}, "shares_at_the_fermi_level_percent": {"Pd 4d": 54, "Si 3p": 24, "the rest": 22}, "states_at_the_fermi_level_per_eV_per_atom_of_its_element": {"Pd 4d": 0.3, "Si 3p": 0.4}}, "ground_state": {"method": "r²SCAN", "program": "our DFT code", "energy_above_hull_meV_per_atom": 27, "magnetic_order": "none"}, "notes_on_the_results": {"notes": ["Within 1.5 eV of the Fermi level the density of states, per eV and atom and averaged over about 0.1 eV, is highest (1.48) at the lower end of that range. Within 1.5 eV of the Fermi level it is lowest (0.17) at +1.40 eV.", "The remaining notes are on the crystal's structure and ground state.", "The crystal lies 27 meV per atom above another structure of this formula, one from the Materials Project in space group Pnma."]}, "run_times": {"this_property": ["Our DFT code, r²SCAN single point with density of states (16 atoms, 8×8×8 k-mesh, 15×15×15 k-mesh for the density of states): 2.5 min on 16 vCPUs (AMD EPYC)."]}}